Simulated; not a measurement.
{"formula": "Mg3HgO4", "space_group": "Cmmm", "property": "Seebeck coefficient against doping and temperature", "of": {"carriers": "holes"}, "method": {"name": "Boltzmann equation at a constant relaxation time, on HSE06's bands with spin–orbit coupling, as our own script fitted them to its levels and r²SCAN's", "program": "The DFT code and BoltzTraP2 26.3.1", "known_error": "In our only tests with gaps over 1 eV in r²SCAN, on three oxides and TiCoSb, whose gaps reach 2.2 eV, it fell short of all 14 measured coefficients, typically by a third."}, "notes": ["BoltzTraP2 interpolated the bands from 438 k-points that symmetry leaves distinct, and misses further points near the edges by about 1 meV.", "Each mass is that of one parabolic band with as many holes and the same conductivity or Seebeck coefficient.", "While one sign of carrier conducts, the coefficient depends on how the relaxation time changes with energy, and not on its length. The second set of values has scattering in proportion to the density of states, which in doped crystals missed measurements by more, nearly always falling short, and sometimes had the wrong sign.", "Doping only moves the Fermi level in the static crystal's bands, which is crude at 10²¹ per cm³. Phonon drag and polarons are left out, and whether the crystal can be so doped or so heated isn't calculated.", "The remaining notes are on the crystal's structure and ground state.", "The gap in r²SCAN is typically 20 to 30% too narrow, by our tests."], "caution": "Some of these results are doubtful; see the notes after them.", "structure": {"cell": {"a": 6.297, "b": 8.805, "c": 3.1}, "sites": [["Mg", "2a", 0, 0, 0], ["Mg", "4f", 0.25, 0.25, 0.5], ["Hg", "2b", 0.5, 0, 0], ["O", "4h", 0.2184, 0, 0.5], ["O", "4i", 0, 0.2371, 0]], "relaxed_in": "r²SCAN", "starting_structure": "a guess, made by putting other elements into a known structure and scaling its cell"}, "values": {"net_doping_per_cm3": [1e+18, 1e+19, 1e+20, 1e+21], "seebeck_coefficient_microvolt_per_K": {"300 K": [625, 426, 228, 54], "600 K": [690, 491, 294, 113], "900 K": [742, 544, 347, 166]}, "seebeck_coefficient_with_scattering_by_density_of_states_microvolt_per_K": {"300 K": [617, 418, 221, 39], "600 K": [668, 470, 271, 69], "900 K": [698, 500, 301, 102]}, "seebeck_coefficient_by_axis_microvolt_per_K": {"a": {"300 K": [625, 426, 228, 53], "600 K": [687, 489, 291, 106], "900 K": [735, 537, 339, 155]}, "b": {"300 K": [746, 560, 381, 303], "600 K": [1052, 854, 650, 387], "900 K": [995, 797, 594, 359]}, "c": {"300 K": [624, 426, 228, 53], "600 K": [689, 491, 294, 114], "900 K": [744, 546, 349, 169]}}, "conductivity_over_relaxation_time_1e18_per_ohm_m_s": {"300 K": [0.028, 0.28, 2.8, 26], "600 K": [0.027, 0.27, 2.6, 24], "900 K": [0.024, 0.24, 2.4, 21]}, "conductivity_over_relaxation_time_by_axis_1e18_per_ohm_m_s": {"a": {"300 K": [0.067, 0.67, 6.7, 61], "600 K": [0.063, 0.63, 6.2, 56], "900 K": [0.055, 0.55, 5.4, 48]}, "b": {"300 K": [3.6e-05, 0.00036, 0.0039, 0.19], "600 K": [0.00039, 0.004, 0.044, 1.2], "900 K": [0.0015, 0.015, 0.16, 2.5]}, "c": {"300 K": [0.018, 0.18, 1.8, 16], "600 K": [0.017, 0.17, 1.6, 15], "900 K": [0.015, 0.15, 1.5, 13]}}, "fermi_level_below_the_valence_band_top_eV": {"300 K": [-0.14, -0.07, -0.01, 0.13], "600 K": [-0.31, -0.19, -0.07, 0.11], "900 K": [-0.51, -0.33, -0.14, 0.07]}, "conductivity_mass_in_electron_masses": {"300 K": [0.99, 0.99, 1.0, 1.1], "600 K": [1.1, 1.1, 1.1, 1.2], "900 K": [1.2, 1.2, 1.2, 1.3]}, "seebeck_mass_in_electron_masses": {"300 K": [2.8, 2.8, 2.6, 1.8], "600 K": [2.3, 2.3, 2.2, 2.1], "900 K": [2.3, 2.3, 2.3, 2.4]}, "highest_power_factor_over_relaxation_time_1e10_W_per_m_K2_s": {"300 K": 16, "600 K": 33, "900 K": 58}, "doping_at_that_power_factor_per_cm3": {"300 K": 2e+20, "600 K": 5e+20, "900 K": 1e+21}, "seebeck_coefficient_at_that_power_factor_microvolt_per_K": {"300 K": 170, "600 K": 163, "900 K": 166}, "gap_of_these_bands_eV": 2.09}, "ground_state": {"method": "r²SCAN", "program": "dft", "energy_above_hull_meV_per_atom": 171, "magnetic_order": "none"}, "notes_on_the_results": {"notes": ["The bands are r²SCAN's, corrected by a fit to HSE06's own levels at 64 k-points. Near the edges the fit misses a point that is left out of it by about 1 meV, on average.", "The bands have a gap of 2.09 eV, against a gap of 1.21 eV in r²SCAN with spin–orbit coupling.", "Within 0.3 eV of their top, the valence bands have maxima at the zone-boundary point k = (0, 0, 0.5) (one valley) and at the zone-boundary point k = (0.5, 0.5, 0) (2 valleys, 0.28 eV lower). Here k is in the reciprocal axes of the conventional cell. Valleys with a barrier of under 15 meV between them count as one.", "The values without an axis are for grains of all orientations side by side. It can conduct under 5% as well along b as it does at best, so the coefficient there is of little use.", "The highest power factor is sought among the dopings of 10¹⁷ to 10²¹ per cm³ that give the coefficient the carriers' own sign, and leave the Fermi level within 0.5 eV of the gap. At 900 K it is still rising at one of those limits."]}, "run_times": {"this_property": ["r²SCAN+SOC single point with band energies, 4 runs (8 atoms, 120 k-points): from 8 s (bands at 80 k-points) to 13 s (bands at 172 k-points) on 16 vCPUs (AMD EPYC), summing to 43 s.", "r²SCAN+SOC single point with band energies, 2 runs (8 atoms, 120 k-points): 15 s (bands at 16 k-points) and 19 s (bands at 6 k-points) on 4 vCPUs (AMD EPYC).", "Gaussian-process model of a hybrid's correction to the bands, 3 runs: 1 to 2 s each on 4 vCPUs (AMD EPYC), summing to 5 s.", "HSE06+SOC single point with band energies, 2 runs (8 atoms, 54 k-points, light settings): 29 s (bands at 28 k-points) and 30 s (bands at 20 k-points) on 16 vCPUs (AMD EPYC).", "BoltzTraP2, band interpolation and Boltzmann transport (8 atoms, 3 bands, 438 irreducible k-points): 7 s on 4 vCPUs (AMD EPYC).", "BoltzTraP2, band interpolation and search for valleys (8 atoms, 3 bands, 438 irreducible k-points): 5 s on 4 vCPUs (AMD EPYC).", "Together these used 31 vCPU-minutes."]}}